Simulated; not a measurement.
{"formula": "ScAgAl2", "space_group": "P4/mmm", "property": "plasma frequency and Fermi velocity", "method": {"name": "r²SCAN", "program": "The DFT code and BoltzTraP2 26.3.1", "known_error": "In our tests on 28 metals, its plasma frequencies missed the measured ones by 13% in the median and were mostly too high, most of all in the magnets Fe and FeSn, at 1.7 and 2.6 times the measured."}, "notes": ["BoltzTraP2 interpolated the bands from 252 irreducible k-points. The sums over the Fermi surface are at 300 K, without spin–orbit coupling. The plasma frequency is Drude's, unscreened. All electrons are taken to have one mean free path λ, which isn't calculated. Correlations that make electrons heavier are left out."], "values": {"plasma_frequency_eV": 5.8, "rms_fermi_velocity_1e5_m_per_s": 7.3, "resistivity_times_mean_free_path_1e-16_ohm_m2": 11.2, "lowest_plasma_frequency_eV": 5.79, "highest_plasma_frequency_eV": 5.81, "resistivity_times_mean_free_path_along_best_axis_1e-16_ohm_m2": 11.0, "resistivity_times_mean_free_path_along_worst_axis_1e-16_ohm_m2": 11.4}, "structure": {"cell": {"a": 4.136, "c": 4.118}, "sites": [["Sc", "1a", 0, 0, 0], ["Ag", "1c", 0.5, 0.5, 0], ["Al", "2e", 0, 0.5, 0.5]], "relaxed_in": "r²SCAN", "starting_structure": "a calculated one from the Alexandria database"}, "ground_state": {"method": "r²SCAN", "program": "dft", "energy_above_hull_meV_per_atom": 57, "magnetic_order": "none"}, "notes_on_the_results": {"notes": ["The plasma frequency is 5.79 eV in the ab plane and 5.81 along c, with a root mean square of 5.80. On their own k-mesh, these sums have 0.43 states per eV and atom at the Fermi level.", "The resistivity times λ is 11.0 × 10⁻¹⁶ Ω m² in the ab plane and 11.4 along c, with a harmonic mean of 11.2.", "The remaining notes are on the crystal's structure and ground state.", "Another structure of this formula, one from Alexandria in space group Pnma, lies 38 meV per atom below the crystal."]}, "run_times": {"this_property": ["r²SCAN single point with band energies, 3 runs (4 atoms, 588 k-points): from 8 s (bands at 112 k-points) to 10 s (bands at 320 k-points) on 4 vCPUs (Intel Xeon), summing to 28 s.", "BoltzTraP2, band interpolation and Boltzmann transport, 2 runs (4 atoms, 5 bands): 10 s (112 irreducible k-points) and 10 s (252 irreducible k-points) on 4 vCPUs (AMD EPYC).", "Together these used 3.2 vCPU-minutes."]}}